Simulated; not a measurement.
{"formula": "Ag2HgGeS4", "space_group": "Pc", "property": "point defect", "of": {"defect": "Ge on Hg's site"}, "method": {"name": "r²SCAN supercell at one k-point, searched from several starting structures in PBEsol, corrected for its size, and set against HSE06's band edges", "program": "VASP 6.6.1, with our DFT code for the band edges and the permittivity, and pydefect 0.10.1 for the correction", "known_error": "This sort of defect wasn't checked systematically, but donors' levels deeper than 0.1 eV were 0.4 eV from measured ones on average, and anion vacancies' 0.6 eV; formation energies were 0.5 eV off for Schottky and Frenkel pairs, nearly all in halides, and a like calculation of neutral oxygen vacancies was 0.8 eV off."}, "notes": ["Charges from +2 to 0 were calculated, in a supercell of 48 atoms whose images lie 9.6 Å apart. There, at one mean-value k-point, away from Γ, VASP relaxed nine defect structures with PBEsol, and then, with r²SCAN, the best at each charge that the defect held. A relaxation stops, often at its first step in the second functional, once it is predicted to gain under 4 meV more in the first or 8 meV in the second, and that gain is counted. One that runs out of steps may have up to 50 meV left. The size correction (after Kumagai and Oba) uses a static permittivity of 12.0 to 13.4 by axis.", "The remaining notes are on the crystal's structure and ground state.", "r²SCAN puts Cu's and Ag's filled d levels too high, so such a compound's gap is typically 0.6 to 1.1 eV too narrow, and can close."], "caution": "Some of these results are doubtful; see the notes after them.", "structure": {"cell": {"a": 6.661, "b": 6.928, "c": 10.405, "beta": 129.46}, "sites": [["Ag", "2a", 0, 0.1512, 0], ["Ag", "2a", 0.2283, 0.317, 0.7537], ["Hg", "2a", 0.7211, 0.3116, 0.2383], ["Ge", "2a", 0.491, 0.1822, 0.4975], ["S", "2a", 0.1596, 0.1835, 0.5001], ["S", "2a", 0.3676, 0.3322, 0.267], ["S", "2a", 0.6081, 0.1179, 0.9922], ["S", "2a", 0.8278, 0.3295, 0.7285]], "relaxed_in": "r²SCAN", "starting_structure": "a calculated one from the Materials Project"}, "values": {"host_band_gap_eV": 1.54, "stable_charges": [2, 0], "further_charges_may_be_stable": true, "transition_levels": [{"charges": "+2/0", "above_valence_band_eV": 0.84, "below_conduction_band_eV": 0.7}], "formation_energy_with_fermi_level_at_valence_band_top_eV": {"+2": -0.98, "+1": -0.1, "0": 0.7}, "formation_energy_with_fermi_level_in_mid_gap_eV": 0.56, "growth_for_these_energies": {"favours_the_defect": "most", "chemical_potentials_from_elements_at_0_K_eV": {"Ge": -0.02, "Hg": 0.0}, "in_equilibrium_with": ["elemental Ag", "solid GeS₂ from the Materials Project"]}, "opposite_growth": {"chemical_potentials_from_elements_at_0_K_eV": {"Ge": -1.43, "Hg": -0.48}, "in_equilibrium_with": ["elemental S", "solid HgS from the Materials Project", "solid Ag₈GeS₆ from the Materials Project"], "adds_to_formation_energy_eV": 0.93}, "capture_of_a_carrier": {"charge_before": 0, "captures": "hole", "zero_phonon_line_eV": 0.8, "relaxation_energy_eV": 0.37, "mean_phonon_energy_meV": 26, "huang_rhys_factor": 14.2, "classical_barrier_to_nonradiative_capture_eV": 0.12, "emission_peak_if_radiative_eV": 0.43, "emission_width_at_300_K_eV": 0.34}}, "ground_state": {"method": "r²SCAN", "program": "our DFT code", "energy_above_hull_meV_per_atom": 0, "magnetic_order": "none"}, "notes_on_the_results": {"notes": ["Aligned by the mean electrostatic potential, HSE06's valence-band top lies 0.44 eV below r²SCAN's, and its conduction-band bottom 0.23 eV above r²SCAN's, whose gap is 0.86 eV with the supercell's settings. These values leave out spin–orbit coupling, which narrows the ground state's gap by 0.02 eV. Unless it is said below, a deep level stays put while those edges move, so its depth changes by that edge's shift.", "The level (+2/0) takes more than one electron at once, but there the charge +1 lies 0.04 eV higher, so near that a negative U isn't shown.", "At a charge of +2, it has 4 S at 2.27 to 2.32 Å, where Hg had 4 S at 2.54 to 2.61 Å. At a charge of 0, it has 4 S at 2.51 to 2.68 Å, where Hg had 4 S at 2.54 to 2.61 Å.", "At a charge of 0 the defect can capture a hole from the valence-band top, which frees 0.80 eV. The atoms then move, by 5.6 amu^½ Å in mass-weighted distance, and give 0.37 eV to phonons, so the emission peaks at 0.43 eV. Of that relaxation, 0.08 eV is the correction for the cell's size, mostly for the ions' polarisation beyond it. The motion and its forces are only those within the cell. By the forces that set off that motion, the phonons' mean energy is 26 meV, and so the Huang–Rhys factor is 14. That makes the band 0.23 eV wide at half its height in the cold, and 0.34 eV at 300 K. The two states' parabolas cross 0.12 eV up, which is the classical barrier to capture without light. Any error in HSE06's gap passes into these energies. This capture is at the level (+1/0), 0.80 eV above the valence-band top and 0.73 eV below the conduction-band bottom. That isn't among the levels above, since the state at a charge of +1 misses being stable by 0.04 eV where it comes nearest. In that state, with one unpaired electron and 76% of the atoms' spin on one Ge and four S, it has 4 S at 2.40 to 2.53 Å, where Hg had 4 S at 2.54 to 2.61 Å. Stiff modes rule the phonons' mean energy, so the Huang–Rhys factor is a lower bound. In our tests in GaN, this method's emission peaks were 0.15 to 0.9 eV too low.", "No run was made at a negative charge, since the search stops where PBEsol shows no level of the defect's own for more electrons, so such a state isn't ruled out. Not every starting structure settled in the search for a distortion that traps an electron at a charge of +2, so a lower state at a charge of +1 may have been missed.", "These further numbers aren't settled. At a charge of +1 the search for a trapped electron found one that is bound by 0.08 eV, but its level reached the gap's other edge, where this method can't follow it. The distortion that traps the electron costs 0.50 eV, so that its light would peak at 0.95 eV.", "With the Fermi level less than 0.49 eV above the valence-band top its energy is below zero, so it would form until it had pushed the Fermi level back.", "Places off the site weren't searched at a charge of +2, and so small an ion may lie lower at one. Only the nearest neighbours are listed, so longer bonds may be left out."]}, "run_times": {"this_property": ["Our DFT code, HSE06 single point with band energies (16 atoms, 54 k-points, bands at 1 k-point): 2.2 min on 32 vCPUs (AMD EPYC).", "Our DFT code, r²SCAN single point with band energies (16 atoms, 54 k-points, bands at 4 k-points): 20 s on 4 vCPUs (AMD EPYC 9R45).", "Our DFT code, r²SCAN DFPT Γ-point phonons, permittivity and Born charges with their ground state (16 atoms, 72 k-points, 294-point k-mesh for the density and further k-points of its own for the field's response): 9.4 min on 16 vCPUs (Intel Xeon).", "pydefect, finite-size charge corrections, 11 runs: 2 to 3 s each on 4 vCPUs (AMD EPYC), summing to 24 s.", "Its runs, timed or not, include those on the perfect crystal, and any on an element, but not those behind its hull of competing phases."]}}